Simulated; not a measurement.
{"formula": "Cu2MnGeTe2S2", "space_group": "C2", "property": "Bader charges", "method": {"name": "r²SCAN, with Bader's analysis of the density", "program": "our DFT code", "known_error": "In our tests on over 100 crystals, our DFT code's and VASP's mean charges of an element differed by 0.01 e in the median, and by about 0.3 e at most, in perchlorates, where our DFT code's match a calculation with all the electrons."}, "notes": ["A Bader charge is not an oxidation state: in a salt it's usually smaller, and in an alloy it also counts how the atoms share the space.", "Our own script averages the atoms' charges, and gives any maximum of the density on a bond between two like atoms of a non-metal or metalloid to those atoms.", "The values leave out spin–orbit coupling.", "The remaining notes are on the crystal's structure and ground state.", "r²SCAN can choose the wrong magnetic order, or give one to a crystal that really has none."], "caution": "The crystal's structure or ground state is in some doubt; see the notes after the results.", "values": {"mean_charges_e": {"Cu": 0.4, "Mn": 1.09, "Ge": 0.85, "Te": -0.45, "S": -0.92}, "mean_basin_volumes_Å3": {"Cu": 15.3, "Mn": 15.6, "Ge": 17.2, "Te": 35.4, "S": 25.3}}, "structure": {"cell": {"a": 12.451, "b": 5.735, "c": 5.756, "beta": 116.05}, "sites": [["Cu", "4c", 0.2496, 0, 0.3016], ["Mn", "2a", 0, 0.5437, 0], ["Ge", "2b", 0, 0.9681, 0.5], ["Te", "4c", 0.1365, 0.237, 0.8784], ["S", "4c", 0.1272, 0.7549, 0.3899]], "relaxed_in": "r²SCAN", "starting_structure": "a calculated one from the Open Quantum Materials Database"}, "ground_state": {"method": "r²SCAN", "program": "our DFT code", "energy_above_hull_meV_per_atom": 69, "magnetic_order": "antiferromagnetic"}, "notes_on_the_results": {"notes": ["The remaining notes are on the crystal's structure and ground state.", "Without a U, the gap in r²SCAN of a compound with moments on an open d shell can be several times too narrow."]}, "run_times": {"this_property": ["Our DFT code, r²SCAN single point with Bader charges (16 atoms, 128 k-points, spin-polarised): 83 s on 16 vCPUs (AMD EPYC)."]}}